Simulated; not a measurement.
{"formula": "SbSI", "space_group": "Pnma", "property": "the gap in a hybrid made for molecules, with unscreened exchange at long range", "method": {"name": "a long-range corrected hybrid, starting from the crystal as relaxed in r²SCAN+rVV10", "program": "dft", "settings": {"hybrid": "CAM-B3LYP"}, "run_in": "CAM-B3LYP", "as_run": ["The DFT code calculated the crystal as relaxed in r²SCAN+rVV10, with no atom moved, in CAM-B3LYP, which has 19% exact exchange at short range and 65% at long range, with parameters fitted to molecules."], "in_general": "CAM-B3LYP (Yanai et al., 2004) and LC-ωPBE (Vydrov and Scuseria, 2006) lack a crystal's screening. Spin–orbit coupling and zero-point motion are left out. Allowing for those, in our tests CAM-B3LYP's gaps were 1 to 3 eV too wide in semiconductors and main-group oxides, and LC-ωPBE's 4 to 5, reaching 5 and 7 with partly filled d shells. CAM-B3LYP was within about 1 eV in alkali halides and alkaline-earth fluorides. The DFT code gives the levels and the moments. Our own scripts find the band edges, taking levels between the k-mesh's points from a like hybrid of shorter range.", "caveats": ["Spin–orbit coupling, which is left out, may narrow this gap. In our tests on 207 iodides, pooled over methods from PBE and r²SCAN to hybrids and G₀W₀, it took 0.2 eV off the gap in the median, and up to 0.5."]}, "notes": ["The DFT code calculated the crystal as relaxed in r²SCAN+rVV10, with no atom moved, in CAM-B3LYP, which has 19% exact exchange at short range and 65% at long range, with parameters fitted to molecules."], "values": {"band_gap_by_CAM-B3LYP_in_eV": 4.69}, "structure": {"cell": {"a": 8.633, "b": 4.087, "c": 10.227}, "sites": [["Sb", "4c", 0.1176, 0.25, 0.1238], ["S", "4c", 0.346, 0.25, 0.4548], ["I", "4c", 0.0088, 0.25, 0.6731]], "relaxed_in": "r²SCAN+rVV10", "starting_structure": "a measured one from the Crystallography Open Database"}, "notes_on_the_results": {"notes": ["Band gap (CAM-B3LYP): 4.69 eV, indirect, from a point near k = (0, 0.2, 0) to a point near k = (0.33, 0, 0.44). The least direct gap is 4.84 eV, at the zone-boundary point k = (0.5, 0, 0.5). Spin–orbit coupling, which is left out, may narrow this gap. In our tests on 207 iodides, pooled over methods from PBE and r²SCAN to hybrids and G₀W₀, it took 0.2 eV off the gap in the median, and up to 0.5. r²SCAN+rVV10's own gap is 1.88 eV, and its least direct gap is 1.96 eV. Here k is in the reciprocal axes of the conventional cell."]}, "run_times": {"this_calculation": ["CAM-B3LYP single point (12 atoms, 32 k-points): 1.8 min on 16 vCPUs (AMD EPYC).", "The DFT code, double-range-separated hybrid single point with band energies (12 atoms, 32 k-points, bands at 7 k-points): 3.0 min on 16 vCPUs (Intel Xeon).", "Together these used 77 vCPU-minutes."]}}